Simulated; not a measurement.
{"formula": "Ag2CdSiS4", "space_group": "Pmn2_1", "property": "surface energy and band edges", "of": {"face": "(0 1 0)", "termination": "Ag2S2, with SiS at 1.05 Å beneath it as cut"}, "method": {"name": "r²SCAN on a slab, with HSE06 for the band edges that are marked so", "program": "dft", "known_error": "In our tests on ten faces, ionisation energies were on average 0.4 eV off in HSE06 and 0.8 in r²SCAN, and up to 1.1 and 1.7 too low (MgO), and seven faces' affinities 0.3 and 0.4 eV off on average, and up to 0.9 and 1.2; the surface energy is untested."}, "notes": ["The cut breaks 7.9 Ag–S (2.56 Å) bonds per nm², for the two new faces together.", "The slab is bare and stoichiometric. A learned potential (PET-OMat) chose its cut and starting positions, from which r²SCAN relaxed it, with its middle held. A reconstruction may have been missed.", "The remaining notes are on the crystal's structure and ground state.", "r²SCAN puts Cu's and Ag's filled d levels too high, so such a compound's gap is typically 0.6 to 1.1 eV too narrow, and can close."], "structure": {"cell": {"a": 7.648, "b": 7.045, "c": 6.606}, "sites": [["Ag", "4b", 0.2397, 0.173, 0], ["Cd", "2a", 0, 0.3633, 0.4814], ["Si", "2a", 0, 0.6766, 0.9834], ["S", "2a", 0, 0.3945, 0.8679], ["S", "2a", 0, 0.6815, 0.3057], ["S", "4b", 0.2263, 0.8279, 0.88]], "relaxed_in": "r²SCAN", "starting_structure": "a calculated one from the Materials Cloud three-dimensional crystals database, as copied in the data set Massive Atomic Diversity", "slab": {"atoms": 48, "thickness_A": 21.1, "surface_cell": {"a": 6.61, "b": 7.65, "gamma": 90.0}}}, "values": {"surface_energy_J_per_m2": 0.23, "ionisation_energy_eV": 5.63, "electron_affinity_eV": 4.11, "ionisation_energy_hse06_eV": 6.09, "electron_affinity_hse06_eV": 3.89, "gap_at_face_eV": 1.52, "tensile_surface_stress_averaged_over_directions_N_per_m": 0.0, "outer_atoms_move_out_from_slab_middle_A": {"Ag": -0.55, "S": 0.14}}, "ground_state": {"method": "r²SCAN", "program": "dft", "energy_above_hull_meV_per_atom": 0, "magnetic_order": "none"}, "run_times": {"this_property": ["The learned potential PET-OMat, first guess at the structure, which DFT may not use (16 atoms): 8 s on 4 vCPUs (AMD EPYC).", "The learned potential PET-OMat, screening and relaxations of candidate slabs, 3 runs (at most 128 atoms): from 59 s (1 face) to 8.7 min (14 faces) on 16 vCPUs (AMD EPYC), summing to 12 min.", "r²SCAN relaxation in a fixed cell, 6 runs (cell with vacuum): from 1.9 min (32 atoms, 6 k-points, 4 steps) to 7.7 min (96 atoms, 3 k-points, 7 steps) on 16 vCPUs, summing to 18 min.", "r²SCAN single point, 7 runs: from 11 s (16 atoms, 48 k-points) to 52 s (32 atoms, 8 k-points, cell with vacuum) on 4 vCPUs (AMD EPYC), summing to 2.8 min.", "r²SCAN single point, 5 runs (cell with vacuum): from 20 s (64 atoms, 2 k-points) to 5.6 min (96 atoms, 8 k-points) on 16 vCPUs, summing to 13 min.", "r²SCAN single point with band energies, 3 runs (cell with vacuum): from 97 s (48 atoms, 8 k-points, bands at 14 k-points) to 21 min (96 atoms, 8 k-points, bands at 14 k-points) on 16 vCPUs (AMD EPYC), summing to 25 min.", "r²SCAN single point with band energies, 2 runs (16 atoms, bands at 1 k-point): 8 s (24 k-points) and 10 s (36 k-points) on 4 vCPUs (AMD EPYC).", "HSE06 single point, 3 runs: from 89 s (16 atoms, 36 k-points) to 5.3 min (32 atoms, 4 k-points, cell with vacuum) on 16 vCPUs (AMD EPYC), summing to 11 min.", "HSE06 single point (64 atoms, 2 k-points, cell with vacuum): 26 min on 32 vCPUs (AMD EPYC).", "Together these used 35 vCPU-hours.", "These runs were for 3 cuts of its faces together."]}}